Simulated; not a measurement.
{"formula": "La2Pt4Sn3Ge", "space_group": "P-4m2", "property": "optical response and colour of a metal", "method": {"name": "r²SCAN", "program": "dft", "known_error": "In our tests on 21 metals, its reflectance near 633 nm missed the measured one by 4 percentage points in the median, but by 19 to 28 in copper, TiN and AuAl₂, and in an earlier test by 38 in VN."}, "notes": ["The spectrum is that of independent particles, without local fields or spin–orbit coupling. The free electrons' damping isn't calculated, but taken as 0.1 eV. The transitions between bands are smeared by 0.1 eV, and their lifetimes, which would smooth peaks and dips, are left out.", "A reflectance is a flat surface's at normal incidence, and the colour is that of its mirror reflection in daylight. They and ε are means over polarisations. The film is free-standing and has that mean ε, and the sunlight is AM1.5G. The sphere is far smaller than the wavelength, and a value for a range is a mean over photon energy. The dip is the lowest clear local minimum from 390 to 750 nm, and its place is only rough.", "r²SCAN misplaces the f levels of La, so the transitions from or to them are unreliable.", "The lowest plasmon is taken as the first energy at which ε₁ rises through zero with an ε₂ under 2, or under 5 if that zero is sharp. The strongest peak of energy loss can lie far higher. Over 8 eV ε₁ often grazes zero, so the plasmon can be many eV wide, and another zero could have counted. Its energy hasn't been tested against measurement."], "values": {"unscreened_plasma_energy_of_free_electrons_eV": 4.37, "least_unscreened_plasma_energy_over_polarisations_eV": 2.45, "polarisation_of_plasmon_and_onset": "across c", "lowest_plasmon_eV": 12.57, "interband_onset_eV": null, "reflectance_percent": {"450 nm": 36, "550 nm": 48, "633 nm": 53, "650 nm": 54}, "permittivity_at_633_nm": {"ε1": -3.3, "ε2": 14}, "dip_in_reflectance": {"wavelength_nm": 430, "reflectance_percent": 35}, "interband_ε2": {"0.5 eV": 64, "0.75 eV": 45, "1 eV": 28, "1.25 eV": 21, "1.5 eV": 17, "2 eV": 13, "3 eV": 8.9, "5 eV": 7.6}, "plasmonic_quality_−ε1/ε2_at_633_nm": 0.23, "colour_CIELAB": {"L*": 75, "a*": -1, "b*": 12, "C*": 12}, "sunlight_absorbed_by_an_opaque_piece_percent": 43, "daylight_through_a_10_nm_film_percent": 35, "width_of_hyperbolic_range_eV": 0.0, "absorption_of_a_small_sphere_in_water_um2_per_um3": {"400 to 700 nm": 22, "700 to 1350 nm": 6.7}, "mean_interband_ε2_from_800_to_2500_nm": 33}, "structure": {"cell": {"a": 4.609, "c": 10.371}, "sites": [["La", "2g", 0, 0.5, 0.2536], ["Pt", "1a", 0, 0, 0], ["Pt", "1b", 0.5, 0.5, 0], ["Pt", "2g", 0, 0.5, 0.6174], ["Sn", "1c", 0.5, 0.5, 0.5], ["Sn", "2g", 0, 0.5, 0.8704], ["Ge", "1d", 0, 0, 0.5]], "relaxed_in": "r²SCAN", "starting_structure": "a calculated one from the Alexandria database"}, "ground_state": {"method": "r²SCAN", "program": "dft", "energy_above_hull_meV_per_atom": 42, "magnetic_order": "none"}, "notes_on_the_results": {"notes": ["The free electrons' plasma energy is 4.37 eV (5.1 across c and 2.5 along c). The plasmon is given for light polarised across c, where the crystal conducts best. That polarisation's ε₁ first rises through zero at 2.76 eV, but with an ε₂ of 8.1 that is too damped to count as a plasmon. The lowest zero that is sharp, or has little loss, is the plasmon at 12.57 eV.", "Up to 8 eV, the mean ε₂ of the transitions between bands has a local peak of 11 at 3.7 eV. For light polarised across c, the ε₂ of the transitions between bands is already over 1 at 0.3 eV, the lowest energy that is looked at, so no onset is given. A clear window, in which it stays under 1 just above the plasmon, is looked for only where the plasmon lies under 5 eV.", "At 633 nm, depending on the polarisation, it reflects 54% across c and 51% along c, a contrast of 3 points.", "Between 0.5 and 5 eV, a small sphere of it in water absorbs with its most prominent peak at 2.64 eV, where its cross-section for each volume is 28 μm² per μm³ and ε is −1.7 + 8.7i for the polarisation that absorbs most. By 5 eV that cross-section has risen further, to 58. The sphere's plasmon needs ε₁ near −3.5 and a small ε₂.", "From 4.98 eV to 5.82 eV, ε₁ is negative for one polarisation and positive for another, and that is the widest of several such stretches. But to count as hyperbolic it has to be larger in size than ε₂ in both, and no such range is 0.05 eV wide. Within that stretch it comes nearest at 5.52 eV, where ε is 1.4 + 7.9i across c and −1.5 + 8.0i along c."]}, "run_times": {"this_property": ["r²SCAN single point with independent-particle optics (10 atoms, 294 k-points, 147-point k-mesh for the optics, 185 bands, k·p interpolation between the k-points): 2.8 min on 4 vCPUs (AMD EPYC)."]}}